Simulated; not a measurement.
{"formula": "CaCeReH6", "space_group": "F-43m", "property": "orbital make-up of the electronic states", "method": {"name": "r²SCAN, with Löwdin's projections of the states", "program": "our DFT code", "known_error": "In our tests on 61 crystals, our DFT code and VASP agreed within 0.05 eV on a centre and 1 point on a share nine times in ten, but another choice of orbitals often changes a share by 10 to 60% of itself, and typically moves a centre by 0.1 eV, or by 0.3 for an early metal's d and 0.7 for a metal's p."}, "notes": ["Our DFT code projects the states on free atoms' orbitals, made orthogonal by Löwdin's method, and our own script averages over energy, so counts and shares are approximate.", "A shell's centre is the mean energy of the middle 80% of its filled states, over all its element's atoms, and its marks are the means around their 10% and 90% points. Its count includes its share of the bonds, so a formally empty shell has one too.", "Energies are from the valence-band top, and states are counted down to −12 eV, or −17 for Ce 5d. A shell may have gaps between its marks, so its centre is a mean and needn't be a level. Weight in a distant band can pull a mark far out, and the centre too.", "The shares of the highest filled and the lowest empty state are means over any states that are degenerate with them. Those within 0.3 eV can differ, since a flatter band nearby can outweigh that state.", "The rest of the states lies in shells that aren't named, such as most elements' outer s, or in no orbital, as between the atoms. Most metals' empty p shells aren't projected on, so their neighbours' counts and shares take in part of that weight.", "The empty d shell of Ca is projected on for the shares, and not for the counts.", "The d shells of Ca and Ce are wide enough to take in part of the neighbours' states, so their weight in the filled states can be too high.", "These states are calculated without spin–orbit coupling, which would split Ce 4f and Re 5d.", "The remaining notes are on the crystal's structure and ground state.", "r²SCAN leaves the 4f electron of trivalent Ce at the Fermi level, which can make an insulator a metal. A partly filled 4f shell has several states in r²SCAN, and a calculation can end in one that is up to 0.1 eV per atom above the lowest.", "r²SCAN can choose the wrong magnetic order, or give one to a crystal that really has none."], "caution": "The crystal's structure or ground state is in some doubt; see the notes after the results.", "structure": {"cell": {"a": 7.355}, "sites": [["Ca", "4a", 0, 0, 0], ["Ce", "4b", 0.5, 0.5, 0.5], ["Re", "4c", 0.25, 0.25, 0.25], ["H", "24g", 0.0088, 0.25, 0.25]], "relaxed_in": "r²SCAN", "starting_structure": "a calculated one, made by putting other elements into a structure from the Materials Project or the Crystallography Open Database and relaxing it with the learned potential PET-OMat"}, "values": {"filled_shells": {"Ce 5d": {"electrons_per_atom": 1.9, "centre_eV": -3.87, "lower_mark_eV": -6.4, "upper_mark_eV": -1.2}, "Ce 4f": {"electrons_per_atom": 1.2, "centre_eV": -0.26, "lower_mark_eV": -2.3, "upper_mark_eV": 0.0}, "Re 5d": {"electrons_per_atom": 6.5, "centre_eV": -2.19, "lower_mark_eV": -5.8, "upper_mark_eV": -1.1}, "H 1s": {"electrons_per_atom": 1.2, "centre_eV": -4.87, "lower_mark_eV": -7.0, "upper_mark_eV": -3.5}}, "shares_within_0.3_eV_of_the_valence_band_top_percent": {"Ce 4f": 93, "Re 5d": 3, "Ca 3d": 1, "Ce 5d": 1, "the rest": 1}, "shares_within_0.3_eV_of_the_conduction_band_bottom_percent": {"Ce 4f": 93, "Ce 5d": 2, "Ca 3d": 2, "Re 5d": 2, "the rest": 1}, "shares_of_the_highest_filled_state_percent": {"Ce 4f": 92, "Re 5d": 3, "Ca 3d": 2, "Ce 5d": 2, "the rest": 1}, "shares_of_the_lowest_empty_state_percent": {"Ce 4f": 91, "Ce 5d": 3, "Ca 3d": 2, "Re 5d": 1, "the rest": 2}, "other_spins_edge_below_the_valence_band_top_eV": 0.95, "other_spins_edge_above_the_conduction_band_bottom_eV": 0.29, "top_and_bottom_have_opposite_spins": false}, "ground_state": {"method": "r²SCAN", "program": "our DFT code", "energy_above_hull_meV_per_atom": 0, "magnetic_order": "ferromagnetic", "kind_of_order_is_decided_in_this_method": false}, "notes_on_the_results": {"notes": ["The remaining notes are on the crystal's structure and ground state.", "The magnetic order is undecided, since the lowest states are too close to rank with confidence.", "Beside the open 4f shell of trivalent Ce, the gap in r²SCAN usually opens at the 4f levels, and one of this size was typically a third of HSE06's in our tests."]}, "run_times": {"this_property": ["Our DFT code, r²SCAN single point with density of states, 2 runs (9 atoms, 7×7×7 k-mesh, 13×13×13 k-mesh for the density of states, spin-polarised): 12 to 20 s each on 16 vCPUs (Intel Xeon).", "Of these, the runs added for the analysis of the shells (methods run: r²SCAN) used 3.2 vCPU-minutes.", "Of these, the runs added for the analysis of the band edges (methods run: r²SCAN) used 5.3 vCPU-minutes.", "A calculation may also rest on runs that weren't added for it."]}}